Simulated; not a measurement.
{"formula": "RbCaAsO4", "space_group": "Cmcm", "property": "relaxed structure and formation energy", "method": {"name": "r²SCAN", "program": "dft", "known_error": "On oxides and halides in our tests, it missed measured formation enthalpies by 0.07 eV per atom and volumes by 1% on average. Its competing phases and elements may have used any of our builds. Put on one zero, their energies agreed within 0.13 meV per atom in nine of ten, but about one magnetic run in fifty ended in another state."}, "notes": ["A learned potential took the relaxation's first steps, and DFT finished it. No distortion of lower symmetry was looked for, except any that an order of spins or orbitals brings, so the crystal may be unstable against one.", "The hull is built from a list of measured and predicted phases of these elements, in the same method. Most of those were relaxed by a learned potential and then loosely by DFT, which in a few left the potential's cell as it was.", "A label such as O1 counts that element's sites, in the structure's order.", "The formation energy is relative to bcc Rb, fcc Ca, black As (not its usual form) and O₂ molecules.", "Our list of phases has no other structure of this formula, so none was compared.", "The gap in r²SCAN is typically 20 to 30% too narrow, by our tests."], "structure": {"cell": {"a": 5.822, "b": 9.82, "c": 7.715}, "sites": [["Rb", "4c", 0, 0.3225, 0.25], ["Ca", "4a", 0, 0, 0], ["As", "4c", 0, 0.6715, 0.25], ["O", "8f", 0, 0.2238, 0.578], ["O", "8g", 0.2385, 0.5686, 0.25]], "relaxed_in": "r²SCAN", "before_relaxation": {"source": "a calculated one, made by putting other elements into a structure from the Materials Project or the Crystallography Open Database and relaxing it with the learned potential PET-OMat", "space_group": "Cmcm", "cell": {"a": 5.939, "b": 9.945, "c": 7.83}, "sites": [["Rb", "4c", 0, 0.3229, 0.25], ["Ca", "4a", 0, 0, 0], ["As", "4c", 0, 0.6719, 0.25], ["O", "8f", 0, 0.2224, 0.5775], ["O", "8g", 0.2382, 0.5682, 0.25]]}}, "values": {"formation_energy_eV_per_atom": -2.227, "energy_above_hull_meV_per_atom": 26, "cohesive_energy_eV_per_atom": 4.66, "band_gap_eV": 4.41, "gap_is_direct": true, "least_direct_gap_eV": 4.41, "density_g_per_cm3": 3.98, "volume_Å3_per_atom": 15.75, "magnetic_order": "none", "dimensions_of_bonding": 3, "is_polar": false, "nearest_neighbours_Å": {"As–O": 1.68, "Ca–O": 2.28, "Rb–O": 2.71}, "neighbours": {"Rb": "10 O at 2.71 to 3.23 Å", "Ca": "6 O (2 at 2.28 and 4 at 2.55 Å) [CaO₆ octahedron, uneven bonds, angles 73 to 107°]", "As": "4 O (2 at 1.68 and 2 at 1.72 Å) [AsO₄ tetrahedron, angles 104 to 111°]", "O1": "1 As at 1.68 Å, 1 Ca at 2.28 Å and 3 Rb (1 at 2.71 and 2 at 3.23 Å)", "O2": "1 As at 1.72 Å, 2 Ca at 2.55 Å and 2 Rb at 2.79 and 2.92 Å"}, "shortest_distances_of_other_pairs_Å": {"Rb–As": 3.27, "Rb–Ca": 3.71, "Ca–Ca": 3.86}, "lowest_mixture_of_other_formulas": [{"formula": "Ca3(AsO4)2", "space_group": "R3", "share_of_atoms": 0.619, "formation_energy_eV_per_atom": -2.496, "structure_is_from": "the Materials Project"}, {"formula": "Rb3AsO4", "space_group": "Pnma", "share_of_atoms": 0.381, "formation_energy_eV_per_atom": -1.857, "structure_is_by_analogy": true}], "energy_above_that_mixture_meV_per_atom": 26}, "notes_on_the_results": {"notes": ["Through its 6 O, Ca shares edges with 2 Ca, and corners with 6 As. Through its 4 O, As shares corners with 6 Ca. That count leaves out Rb.", "No moments survive from a start with parallel spins.", "The band gap is direct, at Γ."]}, "run_times": {"relaxation_and_ground_state": ["The learned potential PET-MAD, first guess at the structure, which DFT may not use (14 atoms): 13 s on 4 vCPUs (AMD EPYC).", "r²SCAN single point, 2 runs (14 atoms): 9 s (48 k-points, spin-polarised) and 9 s (180 k-points) on 4 vCPUs.", "r²SCAN relaxation (14 atoms, 48 k-points, 5 steps): 16 s on 4 vCPUs (Intel Xeon Platinum 8488C).", "r²SCAN single point with band energies, 2 runs (14 atoms, 48 k-points): 14 s (bands at 63 k-points) and 15 s (bands at 11 k-points) on 4 vCPUs.", "Together these used 5.1 vCPU-minutes."]}}